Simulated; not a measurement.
{"formula": "Cs2AuHI6", "space_group": "I4/mmm", "property": "band gap", "method": {"name": "HSE06, without phonons or spin–orbit coupling, but for the values that name the coupling", "program": "dft", "known_error": "In our one test on a compound with trivalent Cu, Ag or Au, the mixed-valent AgO, HSE06's gap was a few tenths of an eV narrower than the measured one, though it often overstates other metals' gaps between d levels."}, "notes": ["The change that spin–orbit coupling makes to the gap is from HSE06 made self-consistent with it.", "Coordinates of k are in the reciprocal axes of the conventional cell."], "values": {"band_gap_eV": 1.51, "gap_type": "indirect, but nearly direct", "valence_top_at": "Γ", "conduction_bottom_at": "zone-boundary point k = (0.5, 0.5, 0.5)", "least_direct_gap_eV": 1.53, "least_direct_gap_at": "zone-boundary point k = (0.5, 0.5, 0)", "band_gap_with_spin_orbit_eV": 1.35, "gap_type_with_spin_orbit": "indirect", "least_direct_gap_with_spin_orbit_eV": 1.42}, "structure": {"cell": {"a": 8.506, "c": 10.851}, "sites": [["Cs", "4d", 0, 0.5, 0.25], ["Au", "2a", 0, 0, 0], ["H", "2b", 0, 0, 0.5], ["I", "4e", 0, 0, 0.3228], ["I", "8h", 0.2206, 0.2206, 0]], "relaxed_in": "r²SCAN+rVV10", "starting_structure": "a calculated one from the Alexandria database"}, "ground_state": {"method": "r²SCAN+rVV10", "program": "dft", "energy_above_hull_meV_per_atom": 6, "band_gap_eV": 0.98, "band_gap_with_spin_orbit_eV": 0.83, "magnetic_order": "none"}, "notes_on_the_results": {"notes": ["In hindsight, the test on AgO probably shows no error of HSE06's."]}, "run_times": {"this_property": ["HSE06 single point with band energies, 2 runs (10 atoms): 7 s (2×2×2 k-mesh, bands at 1 k-point) and 52 s (75 k-points, bands at 6 k-points) on 16 vCPUs.", "HSE06+SOC single point with band energies (10 atoms, 2×2×2 k-mesh, bands at 1 k-point): 64 s on 16 vCPUs (Intel Xeon).", "Together these used 33 vCPU-minutes."]}}